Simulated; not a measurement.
{"formula": "Rb8ZrMo6O24", "space_group": "C2/m", "property": "orbital make-up of the electronic states", "method": {"name": "r²SCAN, with Löwdin's projections of the states", "program": "our DFT code", "known_error": "In our tests on 61 crystals, our DFT code and VASP agreed within 0.05 eV on a centre and 1 point on a share nine times in ten, but another choice of orbitals often changes a share by 10 to 60% of itself, and typically moves a centre by 0.1 eV, or by 0.3 for an early metal's d and 0.7 for a metal's p."}, "notes": ["Our DFT code projects the states on free atoms' orbitals, made orthogonal by Löwdin's method, and our own script averages over energy, so counts and shares are approximate.", "A shell's centre is the mean energy of the middle 80% of its filled states, over all its element's atoms, and its marks are the means around their 10% and 90% points. Its count includes its share of the bonds, so a formally empty shell has one too.", "What a shell has below the lowest energy that is counted, as in the 2s bands of N, O and F, is left out, so its count can be short.", "Energies are from the valence-band top, and states are counted down to −12 eV, or −17 for Rb 4p. A shell may have gaps between its marks, so its centre is a mean and needn't be a level. Weight in a distant band can pull a mark far out, and the centre too.", "The shares of the highest filled and the lowest empty state are means over any states that are degenerate with them. Those within 0.3 eV can differ, since a flatter band nearby can outweigh that state.", "The rest of the states lies in shells that aren't named, such as most elements' outer s, or in no orbital, as between the atoms. Most metals' empty p shells aren't projected on, so their neighbours' counts and shares take in part of that weight.", "These states are calculated without spin–orbit coupling, which would split Rb 4p.", "The remaining notes are on the crystal's structure and ground state.", "In a wide-gap oxide of Ti, V, Nb, Ta, Mo or W, the gap in r²SCAN is typically 0 to 15% below the measured edge of absorption, by our tests."], "values": {"filled_shells": {"Rb 4p": {"electrons_per_atom": 6.0, "centre_eV": -8.18, "lower_mark_eV": -8.6, "upper_mark_eV": -7.8}, "Zr 4d": {"electrons_per_atom": 1.7, "centre_eV": -3.09, "lower_mark_eV": -4.4, "upper_mark_eV": -1.4}, "Mo 4d": {"electrons_per_atom": 3.5, "centre_eV": -3.2, "lower_mark_eV": -3.8, "upper_mark_eV": -2.6}, "O 2p": {"electrons_per_atom": 4.8, "centre_eV": -1.56, "lower_mark_eV": -3.5, "upper_mark_eV": -0.2}}, "shares_within_0.3_eV_of_the_valence_band_top_percent": {"O 2p": 98, "the rest": 2}, "shares_within_0.3_eV_of_the_conduction_band_bottom_percent": {"Mo 4d": 43, "O 2p": 26, "Zr 4d": 25, "the rest": 6}, "shares_of_the_highest_filled_state_percent": {"O 2p": 98, "the rest": 1}, "shares_of_the_lowest_empty_state_percent": {"Mo 4d": 45, "O 2p": 25, "Zr 4d": 23, "the rest": 8}}, "structure": {"cell": {"a": 9.975, "b": 18.898, "c": 7.962, "beta": 107.74}, "sites": [["Rb", "4g", 0, 0.3379, 0], ["Rb", "4i", 0.21, 0, 0.1547], ["Rb", "8j", 0.1899, 0.3258, 0.6052], ["Zr", "2c", 0, 0, 0.5], ["Mo", "4i", 0.3906, 0, 0.7098], ["Mo", "8j", 0.1005, 0.157, 0.7939], ["O", "4i", 0.219, 0, 0.535], ["O", "4i", 0.352, 0, 0.9086], ["O", "8j", 0.0087, 0.2311, 0.2685], ["O", "8j", 0.0089, 0.4254, 0.3044], ["O", "8j", 0.0075, 0.076, 0.6939], ["O", "8j", 0.1686, 0.1483, 0.0239], ["O", "8j", 0.2402, 0.1709, 0.7103]], "relaxed_in": "r²SCAN", "starting_structure": "a calculated one from the Materials Project"}, "ground_state": {"method": "r²SCAN", "program": "our DFT code", "energy_above_hull_meV_per_atom": 0, "magnetic_order": "none"}, "notes_on_the_results": {"notes": ["The highest energy at which Rb 4p holds most of the states is −7.68 eV, and the next band begins 3.30 eV above that."]}, "run_times": {"this_property": ["Our DFT code, r²SCAN single point with density of states (39 atoms, 36 k-points, 392-point k-mesh for the density of states): 2.8 min on 16 vCPUs (AMD EPYC)."]}}